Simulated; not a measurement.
{"formula": "RbLaW2O8", "space_group": "C2/m", "property": "point defect", "of": {"defect": "N on O's site", "site": ["O", "4i", 0.4859, 0, 0.6547]}, "method": {"name": "DD-RSH-CAM supercell at one k-point, with the atoms held where r²SCAN left them after a search in PBEsol, and corrected for its size", "program": "VASP 6.6.1, with our DFT code for the band gap and the permittivities, and pydefect 0.10.1 for the correction", "known_error": "Four deep acceptors' levels were 0.4 to 1.2 eV deeper than measured."}, "notes": ["The remaining notes are on the crystal's structure and ground state.", "In a wide-gap oxide of Ti, V, Nb, Ta, Mo or W, the gap in r²SCAN is typically 0 to 15% below the measured edge of absorption, by our tests."], "caution": "Some of these results are doubtful; see the notes after them.", "values": {"host_band_gap_eV": 6.7, "stable_charges": [3, 1, 0, -1], "further_charges_may_be_stable": true, "transition_levels": [{"charges": "+3/+1", "above_valence_band_eV": 2.47, "below_conduction_band_eV": 4.23}, {"charges": "+1/0", "above_valence_band_eV": 2.65, "below_conduction_band_eV": 4.05}, {"charges": "0/-1", "above_valence_band_eV": 3.35, "below_conduction_band_eV": 3.35}]}, "structure": {"cell": {"a": 10.39, "b": 10.941, "c": 7.682, "beta": 126.03}, "sites": [["Rb", "4i", 0.1853, 0, 0.5322], ["La", "4g", 0, 0.1973, 0], ["W", "4h", 0, 0.3369, 0.5], ["W", "4i", 0.3024, 0, 0.0672], ["O", "4i", 0.0836, 0, 0.9084], ["O", "4i", 0.4859, 0, 0.6547], ["O", "8j", 0.0438, 0.2389, 0.3571], ["O", "8j", 0.1667, 0.3745, 0.0519], ["O", "8j", 0.2154, 0.3743, 0.7307]], "relaxed_in": "r²SCAN", "starting_structure": "a measured one from the Crystallography Open Database"}, "ground_state": {"method": "r²SCAN", "program": "our DFT code", "energy_above_hull_meV_per_atom": 0, "magnetic_order": "none"}, "notes_on_the_results": {"notes": ["Charges from +3 to −1 were calculated, in a supercell of 96 atoms whose images lie 10.9 Å apart. There, at one mean-value k-point, away from Γ, VASP relaxed 18 defect structures with PBEsol, and then, with r²SCAN, the best at each charge that the defect held. A relaxation stops, often at its first step in the second functional, once it is predicted to gain under 4 meV more in the first or 8 meV in the second, and that gain is counted. One that runs out of steps may have up to 50 meV left. The size correction (after Kumagai and Oba) uses a static permittivity of 12.3 to 14.2 by axis. Of three sites it is on the one that is lowest at a charge of −1, by 0.07 and 0.17 eV in PBEsol. Its other charges were started only there, and on another site its levels may differ. Of the five sites that O has, only three were calculated.", "VASP then ran DD-RSH-CAM on five of the defect's structures and on the perfect cell, with the atoms held. Those are the states that were stable in r²SCAN or might become so, and the hybrid hasn't tested any other charge. The valence-band top is the perfect cell's highest level, moved by r²SCAN's step from its k-point to the true top, and the gap of 6.7 eV is DD-RSH-CAM's by our DFT code. These values leave out spin–orbit coupling, which narrows the ground state's gap by 0.08 eV. DD-RSH-CAM's share of exact exchange falls from 100% at short range to 26% at long range, which is the inverse of the crystal's electronic permittivity, and is half way between at 0.3 Å. Where a band edge is made of d levels whose shell isn't full, DD-RSH-CAM's gap can be far too wide: by 1 to 3 eV in the monoxides from MnO to NiO (Liu et al., 2020, J. Phys.: Condens. Matter 32, 015502). In our tests it is 0.7 eV too wide in TiO₂, whose shell is empty, and in LiCoO₂, whose cobalt has no moment, it is 6.5 eV where HSE06 gives 4.2.", "As the Fermi level rises through the gap, the defect's charge goes from +3 to +1, then 0, then −1. (+3/+1) lies 2.47 eV above the valence-band top and 4.23 eV below the conduction-band bottom. It takes more than one electron at once, but there the charge +2 lies 0.10 eV higher, so near that a negative U isn't shown. (+1/0) lies 2.65 eV above the valence-band top and 4.05 eV below the conduction-band bottom. (0/−1) lies 3.35 eV above the valence-band top and 3.35 eV below the conduction-band bottom.", "Counting from the valence-band top, the study from r²SCAN's energies, in HSE06's gap of 5.2 eV, has (+3/+1) at 1.27 eV; (+1/0) at 1.42 eV; (0/−1) at 2.20 eV. That puts (+3/+1) 3.93 eV, (+1/0) 3.78 eV and (0/−1) 3.00 eV below HSE06's conduction-band bottom.", "At a charge of −1, it has 3 W at 1.93 to 2.10 Å and 1 Rb at 2.74 Å, where O had 3 W at 1.97 to 2.20 Å and 1 Rb at 2.68 Å. At a charge of 0, with one unpaired electron and 56% of the atoms' spin on one N, it has 3 W at 2.02 to 2.16 Å, 3 O at 2.45 Å and 1 Rb at 2.78 Å, where O had 3 W at 1.97 to 2.20 Å, 3 O at 2.51 to 2.56 Å and 1 Rb at 2.68 Å. At a charge of +1, it has 1 O at 1.56 Å and 3 W at 2.04 to 2.23 Å, where O had 3 W at 1.97 to 2.20 Å and 1 Rb at 2.68 Å (of which 1 Rb is now 2.99 Å away), and lies 0.4 Å off the site. At a charge of +3, it has 2 O at 1.43 Å and 2 W at 2.00 to 2.14 Å, where O had 3 W at 1.97 to 2.20 Å and 1 Rb at 2.68 Å (of which 1 Rb is now 3.66 Å away and 1 W is now 3.25 Å away), and lies 1.3 Å off the site.", "At a charge of +3, DD-RSH-CAM leaves a force of 1.2 eV/Å, net of any in the perfect cell, on an atom, so that state might gain up to some tenths of an eV by relaxing.", "No charge more positive than +3 was calculated, though it may reach one, so a level may be missing. Only the nearest neighbours are listed, so longer bonds may be left out.", "Another form of this crystal is 2 meV per atom lower, so this one may be unstable to a distortion that this supercell can't hold."]}, "run_times": {"this_property": ["Our DFT code, r²SCAN DFPT permittivity and Born charges with their ground state (24 atoms, 3×3×3 k-mesh, further k-points of its own for the field's response): 16 s on 16 vCPUs (AMD EPYC).", "Our DFT code, RPA@r²SCAN dielectric matrix at one q-point with its ground state (24 atoms, 1 k-point, 1,473 empty bands, 150 eV screening cutoff): 15 s on 16 vCPUs (AMD EPYC).", "Our DFT code, DD-RSH-CAM single point (24 atoms, 16 k-points): 2.0 min on 16 vCPUs (Intel Xeon).", "Our DFT code, DD-RSH-CAM's screened stand-in single point with band energies (24 atoms, 16 k-points, bands at 4 k-points): 2.8 min on 16 vCPUs (Intel Xeon).", "Our DFT code, r²SCAN single point (24 atoms, 3×3×3 k-mesh): 12 s on 4 vCPUs (Intel Xeon 6975P-C).", "Our DFT code, HSE06 single point with band energies (24 atoms, 16 k-points, bands at 4 k-points): 57 s on 16 vCPUs (AMD EPYC).", "Our DFT code, r²SCAN single point with band energies (24 atoms, 60 k-points, bands at 4 k-points): 9 s on 16 vCPUs (Intel Xeon).", "Our DFT code, r²SCAN DFPT Γ-point phonons, permittivity and Born charges with their ground state (24 atoms, 3×3×3 k-mesh, further k-points of its own for the field's response): 6 s on one H100 GPU.", "pydefect, finite-size charge corrections, 23 runs: 2 to 4 s each on 4 vCPUs, summing to 61 s.", "Its runs, timed or not, include those on the perfect crystal, and the semilocal search for the defect's structures."]}}